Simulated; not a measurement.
{"formula": "CaPdAl", "space_group": "Pnma", "property": "orbital make-up of the electronic states", "method": {"name": "r²SCAN, with Löwdin's projections of the states", "program": "our DFT code", "known_error": "In our tests on 61 crystals, our DFT code and VASP agreed within 0.05 eV on a centre and 1 point on a share nine times in ten, but another choice of orbitals often changes a share by 10 to 60% of itself, and typically moves a centre by 0.1 eV, or by 0.3 for an early metal's d and 0.7 for a metal's p."}, "notes": ["Our DFT code projects the states on free atoms' orbitals, made orthogonal by Löwdin's method, and our own script averages over energy, so counts and shares are approximate.", "A shell's centre is the mean energy of the middle 80% of its filled states, over all its element's atoms, and its marks are the means around their 10% and 90% points. Its count includes its share of the bonds, so a formally empty shell has one too.", "Energies are from the Fermi level, and states are counted down to −12 eV, or −17 for Al 3p. A shell may have gaps between its marks, so its centre is a mean and needn't be a level. Weight in a distant band can pull a mark far out, and the centre too.", "Densities of states are of both spins, and are converged to about 5%, except beside narrow peaks and in dips. Those at the Fermi level are averaged over about 0.1 eV, so beside a steep edge they take in its tail.", "The rest of the states lies in shells that aren't named, such as most elements' outer s, or in no orbital, as between the atoms. Most metals' empty p shells aren't projected on, so their neighbours' counts and shares take in part of that weight.", "The empty d shell of Ca is projected on for the shares, and not for the counts.", "The d shell of Ca is wide enough to take in part of the neighbours' states, so its weight at the Fermi level can be too high."], "structure": {"cell": {"a": 7.139, "b": 4.269, "c": 7.985}, "sites": [["Ca", "4c", 0.03, 0.25, 0.1751], ["Pd", "4c", 0.283, 0.25, 0.8758], ["Al", "4c", 0.1359, 0.25, 0.5591]], "relaxed_in": "r²SCAN", "starting_structure": "a calculated one from the Alexandria database"}, "values": {"filled_shells": {"Pd 4d": {"electrons_per_atom": 9.5, "centre_eV": -3.44, "lower_mark_eV": -4.3, "upper_mark_eV": -2.6}, "Al 3p": {"electrons_per_atom": 2.5, "centre_eV": -2.47, "lower_mark_eV": -5.2, "upper_mark_eV": -0.3}}, "states_at_the_fermi_level_per_eV_per_atom": 0.42, "mean_states_per_eV_per_atom_in_ranges_from_the_fermi_level": {"−1.5 to 0 eV": 0.42, "−0.3 to 0 eV": 0.48, "0 to 0.3 eV": 0.44, "0 to 1.5 eV": 0.45}, "shares_at_the_fermi_level_percent": {"Al 3p": 47, "Ca 3d": 24, "Pd 4d": 13, "the rest": 16}, "states_at_the_fermi_level_per_eV_per_atom_of_its_element": {"Ca 3d": 0.3, "Pd 4d": 0.16, "Al 3p": 0.59}}, "ground_state": {"method": "r²SCAN", "program": "our DFT code", "energy_above_hull_meV_per_atom": 0, "magnetic_order": "none"}, "notes_on_the_results": {"notes": ["Within 1.5 eV of the Fermi level the density of states, per eV and atom and averaged over about 0.1 eV, is highest (0.55) at −0.40 eV. Within 1.5 eV of the Fermi level it is lowest (0.29) at −1.05 eV."]}, "run_times": {"this_property": ["Our DFT code, r²SCAN single point with density of states, 2 runs (12 atoms, 200 k-points, 1,215-point k-mesh for the density of states): 25 s each on 16 vCPUs (AMD EPYC).", "Of these, the runs added for the analysis of the shells (methods run: r²SCAN) used 6.7 vCPU-minutes.", "Of these, the runs added for the analysis of the Fermi level (methods run: r²SCAN) used 6.7 vCPU-minutes.", "A calculation may also rest on runs that weren't added for it."]}}